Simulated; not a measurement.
{"formula": "MgZrN2", "space_group": "I4_1/amd", "property": "point defect", "of": {"defect": "interstitial Mg"}, "method": {"name": "r²SCAN supercell at one k-point, searched from several starting structures in PBEsol, corrected for its size, and set against HSE06's band edges", "program": "VASP 6.6.1, with our DFT code for the band edges and the permittivity, and pydefect 0.10.1 for the correction", "known_error": "This sort of defect wasn't checked systematically, but donors' levels deeper than 0.1 eV were 0.4 eV from measured ones on average, and anion vacancies' 0.6 eV; formation energies were 0.5 eV off for Schottky and Frenkel pairs, nearly all in halides, and a like calculation of neutral oxygen vacancies was 0.8 eV off."}, "notes": ["Charges from +2 to 0 were calculated, in a supercell of 80 atoms whose images lie 10.0 Å apart. There, at one mean-value k-point, away from Γ, VASP relaxed four defect structures with PBEsol, and then, with r²SCAN, the best at each charge that the defect held. A relaxation stops, often at its first step in the second functional, once it is predicted to gain under 4 meV more in the first or 8 meV in the second, and that gain is counted. One that runs out of steps may have up to 50 meV left. The size correction (after Kumagai and Oba) uses a static permittivity of 42 to 56 by axis.", "N₂ is taken as no richer than at 1000 K and 1 bar, and all else is at 0 K.", "Only its likeliest places were calculated, so a lower one may have been missed. Only the nearest neighbours are listed, so longer bonds may be left out."], "caution": "Some of these results are doubtful; see the notes after them.", "values": {"host_band_gap_eV": 1.6, "stable_charges": [2, 1, 0], "further_charges_may_be_stable": true, "transition_levels": [{"charges": "+2/+1", "above_valence_band_eV": 1.59, "below_conduction_band_eV": 0.01, "kind": "shallow donor"}, {"charges": "+1/0", "above_valence_band_eV": 1.59, "below_conduction_band_eV": 0.0, "kind": "shallow donor"}], "formation_energy_with_fermi_level_at_valence_band_top_eV": {"+2": 1.57, "+1": 3.16, "0": 4.75}, "formation_energy_with_fermi_level_in_mid_gap_eV": 3.16, "growth_for_these_energies": {"favours_the_defect": "most", "chemical_potentials_from_elements_at_0_K_eV": {"Mg": 0.0}, "in_equilibrium_with": ["elemental Mg"]}, "opposite_growth": {"chemical_potentials_from_elements_at_0_K_eV": {"Mg": -1.38}, "in_equilibrium_with": ["N₂ gas at 1000 K and 1 bar", "solid MgZr₃N₄ from our own calculations"], "adds_to_formation_energy_eV": 1.38}}, "structure": {"origin_choice": 2, "cell": {"a": 4.457, "c": 9.209}, "sites": [["Mg", "4a", 0, 0.75, 0.125], ["Zr", "4b", 0, 0.25, 0.375], ["N", "8e", 0, 0.25, 0.1347]], "relaxed_in": "r²SCAN", "starting_structure": "a calculated one from the Materials Project"}, "ground_state": {"method": "r²SCAN", "program": "our DFT code", "energy_above_hull_meV_per_atom": 0, "magnetic_order": "none"}, "notes_on_the_results": {"notes": ["Aligned by the mean electrostatic potential, HSE06's valence-band top lies 0.53 eV below r²SCAN's, and its conduction-band bottom 0.07 eV above r²SCAN's, whose gap is 1.00 eV with the supercell's settings. Unless it is said below, a deep level stays put while those edges move, so its depth changes by that edge's shift.", "The level (+2/+1) is shallow: no deeper state of its electron was found by a search that began in PBEsol, and a hydrogen-like model with a calculated band mass of 0.29 free-electron masses binds it by under 0.01 eV. The level (+1/0) is shallow: no deeper state of its electron was found by a search that began in PBEsol, and a hydrogen-like model with a calculated band mass of 0.29 free-electron masses binds it by under 0.01 eV.", "At a charge of +2, it has 4 N at 1.91 to 2.08 Å and 2 Mg at 2.28 Å.", "No run was made at a negative charge, since the search stops where PBEsol shows no level of the defect's own for more electrons, so such a state isn't ruled out.", "The remaining notes are on the crystal's structure and ground state.", "At its size, the gap in r²SCAN is typically 20 to 40% too narrow, by our tests, and can be under half the real one."]}, "run_times": {"this_property": ["Our DFT code, r²SCAN single point (8 atoms, 5×5×5 k-mesh): 2 s on 4 vCPUs (AMD EPYC 9R45).", "Our DFT code, HSE06 single point (8 atoms, 147 k-points): 9.7 min on 16 vCPUs (Intel Xeon).", "Our DFT code, r²SCAN single point with band energies (8 atoms, 245 k-points, bands at 4 k-points): 4 s on 4 vCPUs (Intel Xeon 6975P-C).", "Our DFT code, r²SCAN DFPT Γ-point phonons, permittivity and Born charges with their ground state (8 atoms, 245 k-points, 980-point k-mesh for the density and further k-points of its own for the field's response): 32 s on 16 vCPUs (Intel Xeon).", "pydefect, finite-size charge corrections, 4 runs: 2 to 3 s each on 4 vCPUs (AMD EPYC), summing to 11 s.", "Its runs, timed or not, include those on the perfect crystal, and any on an element, but not those behind its hull of competing phases."]}}